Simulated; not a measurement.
{"formula": "Rb3InP2", "space_group": "P-1", "property": "spin–orbit splittings at the band edges", "method": {"name": "r²SCAN with spin–orbit coupling", "program": "dft", "known_error": "In our tests on 11 semiconductors with no atom heavier than tellurium, r²SCAN's split-off energies were typically 5% under the measured ones (in Carrier and Wei, arXiv:cond-mat/0403409), while its gaps are usually too narrow, and its spin splittings have had only one test against measurement (Sakano et al., arXiv:1205.3005)."}, "notes": ["The bands, and so the gap, were made self-consistent with spin–orbit coupling, with no atom moved.", "The crystal has an inversion, which with time reversal keeps every level twofold, so no band's spins are split.", "Coordinates of k are in the reciprocal axes of the conventional cell."], "caution": "The crystal's structure or ground state is in some doubt; see the notes after the results.", "values": {"r²SCAN_gap_without_the_coupling_eV": 0.88, "r²SCAN_gap_with_the_coupling_eV": 0.88, "valence_top_at": "zone-boundary point k = (0, 0, 0.5)", "conduction_bottom_at": "Γ", "valence_spin_splitting_meV": 0, "valence_spin_splitting_coefficient_α_eV_Å": 0, "conduction_spin_splitting_meV": 0, "conduction_spin_splitting_coefficient_α_eV_Å": 0}, "structure": {"cell": {"a": 9.358, "b": 12.437, "c": 15.808, "alpha": 97.32, "beta": 106.85, "gamma": 106.39}, "sites": [["Rb", "2i", 0.0209, 0.0976, 0.1964], ["Rb", "2i", 0.0206, 0.2654, 0.82], ["Rb", "2i", 0.0786, 0.3938, 0.0918], ["Rb", "2i", 0.1474, 0.5871, 0.4746], ["Rb", "2i", 0.1628, 0.0782, 0.6541], ["Rb", "2i", 0.2149, 0.5856, 0.756], ["Rb", "2i", 0.3171, 0.8798, 0.4819], ["Rb", "2i", 0.3317, 0.7449, 0.119], ["Rb", "2i", 0.3845, 0.8781, 0.9143], ["Rb", "2i", 0.3971, 0.3964, 0.3562], ["Rb", "2i", 0.4171, 0.0628, 0.2513], ["Rb", "2i", 0.4637, 0.4226, 0.8053], ["In", "2i", 0.0762, 0.2314, 0.4422], ["In", "2i", 0.1746, 0.1083, 0.0113], ["In", "2i", 0.4229, 0.3545, 0.0085], ["In", "2i", 0.4384, 0.2827, 0.5788], ["P", "2i", 0.1234, 0.8994, 0.0384], ["P", "2i", 0.1885, 0.8048, 0.6602], ["P", "2i", 0.2303, 0.3778, 0.5906], ["P", "2i", 0.2765, 0.1284, 0.4316], ["P", "2i", 0.2858, 0.5112, 0.9624], ["P", "2i", 0.2937, 0.6588, 0.3129], ["P", "2i", 0.3139, 0.1547, 0.8907], ["P", "2i", 0.3737, 0.2773, 0.1485]], "relaxed_in": "r²SCAN+rVV10", "starting_structure": "a calculated one from the Materials Project"}, "ground_state": {"method": "r²SCAN+rVV10", "program": "dft", "energy_above_hull_meV_per_atom": 5, "magnetic_order": "none"}, "notes_on_the_results": {"notes": ["Without the coupling, neither edge is a threefold level that lies clear of the other bands, so no split-off energy is given.", "The remaining notes are on the crystal's structure and ground state.", "The crystal lies 5 meV per atom above another structure of this formula, one built by analogy with a form of K₃InP₂, in space group Ibam.", "At its size, the gap in r²SCAN+rVV10 is typically 20 to 40% too narrow, by our tests, and can be under half the real one."]}, "run_times": {"this_property": ["r²SCAN single point, 2 runs (48 atoms): 15 s (8 k-points) and 31 s (24 k-points) on 16 vCPUs (AMD EPYC).", "r²SCAN single point with band energies, 2 runs (48 atoms, 18 k-points): 49 s (bands at 29 k-points) and 80 s (bands at 66 k-points) on 16 vCPUs (AMD EPYC).", "r²SCAN+SOC single point with band energies (48 atoms, 12 k-points, with a search for the band edges over many further k-points): 95 s on 16 vCPUs (AMD EPYC).", "Together these used 72 vCPU-minutes."]}}